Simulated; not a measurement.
{"formula": "TaS2", "space_group": "P6_3/mmc", "property": "dilute substitutional solute", "of": {"solute": "Al"}, "method": {"name": "r²SCAN+rVV10 supercell, relaxed in a fixed cell and corrected for its strain", "program": "dft", "known_error": "In pure non-magnetic metals, plain r²SCAN missed 22 measured heats of solution by 0.13 eV on average and up to 0.5, 32 changes of volume by 0.6 Å³ and up to 3.8, with transition metals' the worst, and 18 bindings with a vacancy by 0.07 eV and up to 0.2, and all three heats at saturation were 0.3 to 0.7 eV too high; no compound was checked; no magnet was checked in this functional."}, "notes": ["One atom of Al took the place of one of Ta or S in a ferromagnetic supercell of 54 atoms that repeats every 10.0 Å, and the atoms were relaxed in the fixed cell. Each of two unlike sites was calculated.", "The values leave out spin–orbit coupling.", "The remaining notes are on the crystal's structure and ground state.", "The magnetic orders were compared without spin–orbit coupling, which is strong on Ta, and can change which is lowest."], "caution": "Some of these results are doubtful; see the notes after them.", "structure": {"cell": {"a": 3.328, "c": 12.2}, "sites": [["Ta", "2b", 0, 0, 0.25], ["S", "4f", "1/3", "2/3", 0.1226]], "relaxed_in": "r²SCAN+rVV10", "starting_structure": "a measured one from the Crystallography Open Database"}, "values": {"heat_of_solution_from_its_element_eV": null, "heat_of_solution_at_saturation_eV": null, "change_of_volume_Å3_per_solute_atom": null}, "ground_state": {"method": "r²SCAN+rVV10", "program": "dft", "energy_above_hull_meV_per_atom": 0, "magnetic_order": "ferromagnetic", "kind_of_order_is_decided_in_this_method": false}, "notes_on_the_results": {"notes": ["With the Al on Ta, a check fails. It changes the moments of atoms over 5.3 Å away by up to 0.5 μB, so the supercell has left the crystal's magnetic state. So the numbers below are only as calculated, and none counts as a value.", "Its heat of solution on Ta is −1.18 eV, counted from fcc Al (space group Fm-3m), so dissolving it gives off heat. That is for the growth of the host that favours the solute most, with a chemical potential, counted from the element at 0 K, of −3.16 eV for Ta, in equilibrium with solid TaS₃ from the Materials Project. The heat would be 1.09 eV on S, in the growth that favours each. So those differences needn't be site preferences. The Al prefers the site of Ta to that of S by 2.56 eV where the host is grown poorest in Ta, and the site of Ta to that of S by 1.69 eV where it is poorest in S. At saturation the heat on Ta is 1.63 eV, with chemical potentials, counted from the elements at 0 K, of −2.80 eV for Al and −3.16 eV for Ta, in equilibrium with solid TaS₃ from the Materials Project and solid Al₂S₃ from the Materials Project. The higher the heat at saturation, the less dissolves.", "With the Al on Ta, relaxing moves the nearest atoms: 6 S by 0.01 Å inwards. The Al stays on the site, and as nearest neighbours has 6 S at 2.46 Å. By the cell's stress and the host's bulk modulus, each atom of Al would swell the crystal by 1.0 Å³, or 5% of a mean atom's volume. The Al has next to no moment. It changes the crystal's net moment by −4.28 μB.", "With the Al on S, a check fails. It changes the moments of atoms over 5.3 Å away by up to 0.3 μB, so the supercell has left the crystal's magnetic state. That bears only on a much dearer site's figure.", "No site between the atoms was calculated. Each cell was relaxed again after the Al had been pushed 0.3 Å off its place, so that no symmetry could hold it. That gained no more than 0.02 eV. A lower form may still have been missed. Zero-point motion and the entropy of vibrations are left out.", "The remaining notes are on the crystal's structure and ground state.", "The magnetic order is undecided, since the lowest states are too close to rank with confidence. DFT often gives a metal weak moments that the real one lacks, so this one's may not be real.", "Spin–orbit coupling takes the ground state's largest spin moment from 0.31 to 0.17 μB."]}, "run_times": {"this_property": ["Choice of a supercell: 3 s on 16 vCPUs (AMD EPYC).", "r²SCAN+rVV10 single point, 6 runs (spin-polarised): from 6 s (6 atoms, 1,620 k-points) to 3.3 min (54 atoms, 180 k-points) on 16 vCPUs (AMD EPYC), summing to 8.5 min.", "r²SCAN+rVV10 relaxation in a fixed cell, 7 runs (54 atoms, 3×3×3 k-mesh, spin-polarised): from 97 s (9 steps) to 9.5 min (10 steps) on 16 vCPUs (AMD EPYC), summing to 23 min.", "Together these used 8.4 vCPU-hours.", "Its runs, timed or not, include those on the perfect crystal, but not any shared ones behind its elements' energies and its competing phases."]}}